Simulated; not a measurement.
{"formula": "SrWON2", "space_group": "P1", "property": "point defect", "of": {"defect": "N vacancy", "site": ["N", "1a", 0.2609, 0.7146, 0.7431]}, "method": {"name": "DD-RSH-CAM supercell at one k-point, with the atoms held where r²SCAN left them after a search in PBEsol, and corrected for its size", "program": "VASP 6.6.1, with our DFT code for the band gap and the permittivities, and pydefect 0.10.1 for the correction", "known_error": "Seven anion vacancies' levels were 0.2 eV from measured ones on average."}, "notes": ["A shallow level's depth isn't the hybrid's own, since the model takes its mass and permittivity from the study in r²SCAN."], "caution": "Some of these results are doubtful; see the notes after them.", "structure": {"cell": {"a": 5.613, "b": 5.664, "c": 9.802, "alpha": 74.53, "beta": 73.71, "gamma": 60.72}, "sites": [["Sr", "1a", 0, 0, 0], ["Sr", "1a", 0.2345, 0.2729, 0.2445], ["Sr", "1a", 0.4874, 0.5349, 0.4836], ["Sr", "1a", 0.7432, 0.7678, 0.7451], ["W", "1a", 0.1028, 0.1576, 0.6115], ["W", "1a", 0.386, 0.3946, 0.8575], ["W", "1a", 0.6352, 0.6164, 0.1075], ["W", "1a", 0.8409, 0.9211, 0.3731], ["O", "1a", 0.2469, 0.7507, 0.2658], ["O", "1a", 0.2693, 0.1867, 0.7797], ["O", "1a", 0.4949, 0.0039, 0.036], ["O", "1a", 0.773, 0.7159, 0.2675], ["N", "1a", 0.0091, 0.5044, 0.5214], ["N", "1a", 0.2609, 0.7146, 0.7431], ["N", "1a", 0.4762, 0.5272, 0.0013], ["N", "1a", 0.5114, 1.0057, 0.5053], ["N", "1a", 0.7396, 0.2472, 0.2466], ["N", "1a", 0.7596, 0.2258, 0.7665], ["N", "1a", 0.9836, 0.507, 1.0007], ["N", "1a", 0.9972, 0.029, 0.4967]], "relaxed_in": "r²SCAN", "starting_structure": "a calculated one from the Open Quantum Materials Database"}, "values": {"host_band_gap_eV": 1.52, "stable_charges": [3, 1, 0], "further_charges_may_be_stable": true, "transition_levels": [{"charges": "+3/+1", "above_valence_band_eV": 1.07, "below_conduction_band_eV": 0.45}, {"charges": "+1/0", "above_valence_band_eV": 1.52, "below_conduction_band_eV": 0.0, "kind": "shallow donor"}]}, "ground_state": {"method": "r²SCAN", "program": "our DFT code", "energy_above_hull_meV_per_atom": 0, "magnetic_order": "none"}, "notes_on_the_results": {"notes": ["Charges from +3 to +1 were calculated, in a supercell of 60 atoms whose images lie 9.7 Å apart. There, at one mean-value k-point, away from Γ, VASP relaxed six defect structures with PBEsol, and then, with r²SCAN, the best at each charge that the defect held. A relaxation stops, often at its first step in the second functional, once it is predicted to gain under 4 meV more in the first or 8 meV in the second, and that gain is counted. One that runs out of steps may have up to 50 meV left. The size correction (after Kumagai and Oba) uses a static permittivity of 26 to 74 by axis. Of three sites it is on the one that is lowest at a charge of +3, by 0.04 and 0.75 eV in PBEsol. Its other charges were started only there, and on another site its levels may differ. Of the eight sites that N has, only three were calculated.", "VASP then ran DD-RSH-CAM on three of the defect's structures and on the perfect cell, with the atoms held. Those are the states that were stable in r²SCAN or might become so, and the hybrid hasn't tested any other charge. The valence-band top is the perfect cell's highest level, moved by r²SCAN's step from its k-point to the true top, and the gap of 1.5 eV is DD-RSH-CAM's by our DFT code. These values leave out spin–orbit coupling, which narrows the ground state's gap by 0.02 eV. DD-RSH-CAM's share of exact exchange falls from 100% at short range to 12% at long range, which is the inverse of the crystal's electronic permittivity, and is half way between at 0.3 Å. Where a band edge is made of d levels whose shell isn't full, DD-RSH-CAM's gap can be far too wide: by 1 to 3 eV in the monoxides from MnO to NiO (Liu et al., 2020, J. Phys.: Condens. Matter 32, 015502). In our tests it is 0.7 eV too wide in TiO₂, whose shell is empty, and in LiCoO₂, whose cobalt has no moment, it is 6.5 eV where HSE06 gives 4.2.", "As the Fermi level rises through the gap, the defect's charge goes from +3 to +1, then 0. (+3/+1) lies 1.07 eV above the valence-band top and 0.45 eV below the conduction-band bottom. It takes more than one electron at once, but there the charge +2 lies 0.03 eV higher, so near that a negative U isn't shown. (+1/0) is shallow: no supercell had that charge, and a hydrogen-like model with a calculated band mass of 0.61 free-electron masses binds it by under 0.01 eV. No negative state was found to be stable in the gap.", "Counting from the valence-band top, the study from r²SCAN's energies, in HSE06's gap of 1.4 eV, has (+3/+2) at 1.00 eV; (+2/+1) at 1.02 eV; (+1/0) shallow, under 0.01 eV from the conduction-band bottom by a hydrogen-like model. That puts (+3/+2) 0.40 eV and (+2/+1) 0.39 eV below HSE06's conduction-band bottom.", "At a charge of +3, its nearest W (at first 1.77 Å away) moves about 0.4 Å outwards. At a charge of +1, its nearest W (at first 1.77 Å away) moves about 0.35 Å outwards.", "At a charge of +1, DD-RSH-CAM leaves a force of 0.8 eV/Å, net of any in the perfect cell, on an atom, so that state might gain up to some tenths of an eV by relaxing.", "No run was made at a charge of 0, so a deeper state there isn't ruled out. No run was made at a negative charge, since the search stops where PBEsol shows no level of the defect's own for more electrons, so such a state isn't ruled out.", "The study in r²SCAN has these doubts, which the hybrid hasn't tested. With the Fermi level at the valence-band top, O on N's site and a distant vacancy of O together cost 1.0 eV less, so there this vacancy may turn into such a pair.", "The remaining notes are on the crystal's structure and ground state.", "At its size, the gap in r²SCAN is typically 20 to 40% too narrow, by our tests, and can be under half the real one."]}, "run_times": {"this_property": ["Our DFT code, r²SCAN DFPT permittivity and Born charges with their ground state (20 atoms, 108 k-points, further k-points of its own for the field's response): 2.0 min on 16 vCPUs (AMD EPYC).", "Our DFT code, RPA@r²SCAN dielectric matrix at one q-point with its ground state (20 atoms, 4 k-points, 1,075 empty bands, 150 eV screening cutoff): 53 s on 16 vCPUs (AMD EPYC).", "Our DFT code, DD-RSH-CAM single point (20 atoms, 75 k-points): 3.1 min on 32 vCPUs (AMD EPYC).", "Our DFT code, DD-RSH-CAM's screened stand-in single point with band energies (20 atoms, 75 k-points, bands at 1 k-point): 3.3 min on 32 vCPUs (AMD EPYC).", "Our DFT code, r²SCAN single point (20 atoms, 32 k-points): 16 s on 4 vCPUs (AMD EPYC).", "Our DFT code, HSE06 single point with band energies (20 atoms, 75 k-points, bands at 1 k-point): 3.2 min on 32 vCPUs (AMD EPYC).", "Our DFT code, r²SCAN single point with band energies (20 atoms, 75 k-points, bands at 4 k-points): 12 s on 16 vCPUs (AMD EPYC).", "Our DFT code, r²SCAN DFPT Γ-point phonons, permittivity and Born charges with their ground state (20 atoms, 108 k-points, further k-points of its own for the field's response): 4.7 min on 16 vCPUs (AMD EPYC).", "pydefect, finite-size charge corrections, 13 runs: 2 to 3 s each on 4 vCPUs, summing to 30 s.", "Its runs, timed or not, include those on the perfect crystal, and the semilocal search for the defect's structures."]}}